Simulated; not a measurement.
{"formula": "NdHoH2Cl4", "space_group": "P-6m2", "property": "relaxed structure and formation energy", "method": {"name": "r²SCAN+rVV10", "program": "our DFT code", "known_error": "On layered crystals in our tests, it missed measured formation enthalpies by 0.08 eV per atom and volumes by 1.9% on average. Its competing phases and elements may have used any of our builds. Put on one zero, their energies agreed within 0.13 meV per atom in nine of ten, but about one magnetic run in fifty ended in another state."}, "notes": ["A learned potential took the relaxation's first steps, and DFT finished it. No distortion of lower symmetry was looked for, except any that an order of spins or orbitals brings, so the crystal may be unstable against one.", "The hull is built from a list of measured and predicted phases of these elements, in the same method. Most of those were relaxed by a learned potential and then loosely by DFT, which in a few left the potential's cell as it was.", "The formation energy leaves out zero-point energy, which matters with so much hydrogen.", "A label such as H1 counts that element's sites, in the structure's order.", "Our list of phases has no other structure of this formula, so none was compared.", "Nd and Ho are calculated as trivalent, with their 4f electrons held in the core, so those moments and levels are left out. Their PAW files are pslibrary's, regenerated with an added f projector that was set by agreement with VASP.", "Holding 4f in the core leaves false steps in formation energy from one lanthanide to the next. The energy above the hull mostly cancels these steps. A frozen 4f shell overstates the lanthanides' contraction. In our r²SCAN tests against measured cells, insulators' volumes were typically 2% too large with Pr or Nd and 1 to 2% too small with Dy to Tm, against 0.5% too large with Y, La or Lu.", "The gap in r²SCAN+rVV10 is usually too narrow, but the 4f levels that are left out, above all Pr's and Tb's, can really lie inside a wide gap, and make the real one narrower still."], "values": {"formation_energy_eV_per_atom": -2.101, "energy_above_hull_meV_per_atom": 14, "band_gap_eV": 4.46, "gap_is_direct": true, "least_direct_gap_eV": 4.46, "density_g_per_cm3": 4.65, "volume_Å3_per_atom": 20.22, "magnetic_order_without_4f_moments": "none", "dimensions_of_bonding": 2, "is_polar": false, "nearest_neighbours_Å": {"Ho–H": 2.19, "Nd–H": 2.19, "Ho–Cl": 2.78, "Nd–Cl": 2.85}, "neighbours": {"Nd": "3 H at 2.19 Å and 6 Cl at 2.85 Å", "Ho": "3 H at 2.19 Å and 6 Cl at 2.78 Å", "H1": "3 Nd at 2.19 Å", "H2": "3 Ho at 2.19 Å", "Cl1": "3 Ho at 2.78 Å", "Cl2": "3 Nd at 2.85 Å"}, "shortest_distances_of_other_pairs_Å": {"Nd–Nd": 3.8, "Ho–Ho": 3.8}, "lowest_mixture_of_other_formulas": [{"formula": "HoHCl2", "space_group": "P6_3/mmc", "share_of_atoms": 0.5, "formation_energy_eV_per_atom": -2.127, "structure_is_from": "OQMD"}, {"formula": "NdHCl2", "space_group": "P6_3/mmc", "share_of_atoms": 0.5, "formation_energy_eV_per_atom": -2.104, "structure_is_from": "OQMD"}], "energy_above_that_mixture_meV_per_atom": 14}, "structure": {"cell": {"a": 3.8, "c": 12.938}, "sites": [["Nd", "1a", 0, 0, 0], ["Ho", "1b", 0, 0, 0.5], ["H", "1c", "1/3", "2/3", 0], ["H", "1f", "2/3", "1/3", 0.5], ["Cl", "2h", "1/3", "2/3", 0.3679], ["Cl", "2i", "2/3", "1/3", 0.1408]], "relaxed_in": "r²SCAN+rVV10", "before_relaxation": {"source": "a calculated one from the Open Quantum Materials Database", "space_group": "P-6m2", "cell": {"a": 3.82, "c": 13.308}, "sites": [["Nd", "1a", 0, 0, 0], ["Ho", "1b", 0, 0, 0.5], ["H", "1c", "1/3", "2/3", 0], ["H", "1f", "2/3", "1/3", 0.5], ["Cl", "2h", "1/3", "2/3", 0.3714], ["Cl", "2i", "2/3", "1/3", 0.1363]]}}, "notes_on_the_results": {"notes": ["Through its 3 H and 6 Cl, Nd shares faces with 6 Nd. Through its 3 H and 6 Cl, Ho shares faces with 6 Ho.", "The strongest bonds, judged by their lengths, form layers, and the shortest contact between those is Cl–Cl at 3.67 Å.", "The formation energy is relative to double hcp Nd, hcp Ho (taken without spin, though weak 5d moments would lower that metal by about 20 meV per atom in r²SCAN with 4f frozen), H₂ molecules and Cl₂ molecules.", "No moments survive from a start with parallel spins.", "The band gap is direct, at Γ. The conduction bands are as low at A, to within 0.01 eV."]}, "run_times": {"relaxation_and_ground_state": ["The learned potential PET-OMat, first guess at the structure, which DFT may not use (8 atoms): 7 s on 4 vCPUs (AMD EPYC).", "Our DFT code, r²SCAN+rVV10 single point (8 atoms, 72 k-points, spin-polarised): 12 s on 4 vCPUs (Intel Xeon).", "Our DFT code, r²SCAN+rVV10 relaxation, 2 runs (8 atoms, 72 k-points): 16 s (7 steps) and 17 s (2 steps) on 4 vCPUs (Intel Xeon).", "Our DFT code, r²SCAN+rVV10 relaxation (8 atoms, 300 k-points, 2 steps): 6 s on 16 vCPUs (Intel Xeon).", "Our DFT code, r²SCAN+rVV10 single point with band energies, 2 runs (8 atoms, 72 k-points): 11 s (bands at 7 k-points) and 14 s (bands at 64 k-points) on 4 vCPUs (AMD EPYC).", "Together these used 6.7 vCPU-minutes."]}}